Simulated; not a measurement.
{"formula": "LaPd6Sn", "space_group": "P4/mmm", "property": "Mössbauer parameters", "of": {"nucleus": "119Sn"}, "method": {"name": "r²SCAN", "program": "dft", "known_error": "In our tests its isomer shifts missed 27 measured ones by 0.12 mm/s on average, and its splittings were typically a quarter off, and too large for tin(II)."}, "notes": ["The parameters are for atoms at rest. Velocities are for the γ ray of 23.87 keV. The splitting has the sign of eQVzz, for the excited level's tabulated quadrupole moment Q of −132 mb (Stone, IAEA, INDC(NDS)-0833, 2021).", "The isomer shift is against CaSnO₃ or SnO₂, from the density at the nucleus by a straight line that is fitted to the measured shifts of 27 sites. How well it ranks similar crystals hasn't been tested.", "Spin–orbit coupling is left out, which can move the gradients at and beside Sn. In our tests it moved some heavy elements' by next to nothing, and Bi's in Bi₂Se₃ by over half."], "values": {"sites": {"Sn": {"isomer_shift_mm_per_s": 1.73, "quadrupole_splitting_mm_per_s": 0.39, "Vzz_1e21_V_per_m2": -4.73, "asymmetry": 0, "Vzz_axis": "along c"}}}, "structure": {"cell": {"a": 4.147, "c": 8.06}, "sites": [["La", "1a", 0, 0, 0], ["Pd", "1c", 0.5, 0.5, 0], ["Pd", "1d", 0.5, 0.5, 0.5], ["Pd", "4i", 0, 0.5, 0.2669], ["Sn", "1b", 0, 0, 0.5]], "relaxed_in": "r²SCAN", "starting_structure": "a calculated one from the Alexandria database"}, "ground_state": {"method": "r²SCAN", "program": "dft", "energy_above_hull_meV_per_atom": 24, "magnetic_order": "none"}, "notes_on_the_results": {"notes": ["By Löwdin's projections, Sn's valence shell holds 1.43 s and 2.43 p electrons, of which the p orbital along the axis of Vzz holds 0.85 electrons, and the two across it 0.79 each on average. These counts move charge from anions to cations, so they compare only between sites with like neighbours, and to about 0.03 electron. In our tests an imbalance of under 0.2 electron followed the gradient poorly. In a few test crystals an s electron was worth about +3.6 mm/s of shift, and a p electron −0.4."]}, "run_times": {"this_property": ["r²SCAN single point with electric field gradients (8 atoms, 2,744 k-points): 16 s on 16 vCPUs (AMD EPYC).", "r²SCAN single point with electric field gradients (8 atoms, 1,352 k-points): 31 s on 4 vCPUs (AMD EPYC).", "r²SCAN single point (8 atoms, 600 k-points): 26 s on 4 vCPUs (AMD EPYC).", "Together these used 8.1 vCPU-minutes."]}}